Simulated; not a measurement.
{"material": "bilayer PtO₂", "family": "bilayers of layered halides, oxides and other crystals", "design": {"layer": "PtO2"}, "joint": "bilayer PtO₂", "method": "Two layers in vacuum, at 0 K, with their atoms and lattice relaxed in r²SCAN+rVV10 (PAW, 500 eV, and 700 eV for the lattice). They are also pressed up to 1.2 Å closer and relaxed again, and the lower minimum is kept. Stiffnesses are those between the layers' centres of mass, with each plane of atoms free to move as a whole, and that for shear is the mean of two directions. The parted layers keep the joint's lattice. Where a crystal has two unlike gaps that alternate, only one is calculated. Band gaps are found on a k-mesh, where any spin–orbit shift is r²SCAN's, and any shift to HSE06 is interpolated from a mesh that may be coarser. Energies and forces have no spin–orbit coupling or dipole correction. No other stacking, magnetic order or charge-density wave is sought.", "check_against_measurements": {"summary": "The gap was compared with those of 43 bulk crystals (Crystallography Open Database), 36 of them with halogens outermost. On the 40 that gave a value it was 0.02 Å too wide on average, and 0.11 Å off in a change between two of them, against 1.0 Å for predicting none. Only three had gaps under 2 Å, which came out about 0.16 Å too narrow, and without them the error is 0.09 Å against 0.46. All but one had at most 8 atoms in a layer's cell, as only half of the list does. The comparison leaves out hydroxides, which are unchecked, and five layers with pnictogens outermost that had been compared earlier, one of which was 1.1 Å wider than its bulk crystal. The stiffnesses were compared with 13 crystals' each, nearly all from a bulk crystal's elastic constants or vibrations, which needn't be a bilayer's. A change in the shear stiffness was off by a factor of 2.3, against 2.7 for predicting none, and one in the normal stiffness by a factor of 2.6, which is no better than predicting none. Without that same pnictogen the factors are 1.5 and 1.9. The work of separation is unchecked.", "properties": {"gap between the layers": {"bar": "met", "least_change_taken_as_resolved": "0.35 Å"}}, "failed": {"normal stiffness": "an error in a change of 0.96 in the logarithm, against a bar of 0.25 and 0.88 for predicting no change"}}, "start": "The layers began as they lie in a library's structure of the crystal, in space group 186, which a learned potential had relaxed. Their gap began at 2.75 Å. Once relaxed, they were pressed 1.2 Å closer and relaxed again, which led to the same energy, within 0.002 J/m².", "spins": "The calculation has no spin polarisation.", "k_mesh": [20, 20], "values": {"normal_stiffness_GPa_per_nm": 135.5, "breathing_mode_per_cm": 41.2, "breathing_mode_share_of_rigid_motion": 1.0, "shear_stiffness_GPa_per_nm": 48.3, "shear_modes_per_cm": [24.6, 24.6], "gap_between_outermost_nuclei_angstrom": 2.285, "nearest_atoms": "O–O", "nearest_distance_angstrom": 2.91, "work_of_separation_J_per_m2": 0.422, "rigid_pull_angstrom_and_J_per_m2": [[-0.3605, 0.1538], [-0.1805, 0.0299], [-0.0005, 0.0], [0.1795, 0.0181], [0.3595, 0.0575], [0.5395, 0.1037], [0.7195, 0.149], [0.8995, 0.1899], [1.0795, 0.225]], "one_layer_as_it_lies_in_the_joint": {"method": "HSE06 plus r²SCAN's spin–orbit shift", "band_gap_eV": 3.47}, "bilayer": {"method": "HSE06 plus r²SCAN's spin–orbit shift", "band_gap_eV": 3.28}}, "structure_before_relaxing": {"lattice_angstrom": [[3.1491, 0.0, 0.0], [-1.5745, 2.7272, 0.0], [0.0, 0.0, 21.6]], "symbols": ["Pt", "O", "O", "Pt", "O", "O"], "positions_angstrom": [[1.575, 0.909, 8.485], [0.0, 1.818, 7.538], [0.0, 0.0, 9.426], [0.0, 1.818, 13.122], [1.575, 0.909, 12.174], [0.0, 0.0, 14.062]], "layer": [0, 0, 0, 1, 1, 1]}, "structure": {"lattice_angstrom": [[3.1119, 0.0, 0.0], [-1.5559, 2.695, 0.0], [0.0, 0.0, 21.6]], "symbols": ["Pt", "O", "O", "Pt", "O", "O"], "positions_angstrom": [[1.556, 0.898, 8.721], [0.0, 1.797, 7.778], [0.0, 0.0, 9.66], [0.0, 1.797, 12.88], [1.556, 0.898, 11.945], [0.0, 0.0, 13.822]], "layer": [0, 0, 0, 1, 1, 1]}, "run_times": ["r²SCAN+rVV10 relaxation of the lattice in the DFT code, 2 runs (6 atoms): 187 to 311 s each on 4 vCPUs (Intel Xeon).", "r²SCAN+rVV10 relaxation, 3 runs (3 to 6 atoms): 20 to 41 s each on 4 vCPUs (Intel Xeon).", "r²SCAN+rVV10 single points, 6 runs (6 atoms): 75 to 583 s each on 4 vCPUs (Intel Xeon).", "r²SCAN+rVV10 band edges, 4 runs (3 to 6 atoms): 2 to 6 s each on 16 vCPUs (AMD EPYC, Intel Xeon).", "r²SCAN spin–orbit band edges, 2 runs (3 to 6 atoms): 12 to 14 s each on 16 vCPUs (AMD EPYC, Intel Xeon).", "HSE06 band edges, 2 runs (3 to 6 atoms): 8 to 13 s each on 16 vCPUs (AMD EPYC, Intel Xeon)."]}